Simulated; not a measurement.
{"formula": "Ca2RuRhGe2", "space_group": "P-4m2", "property": "plasma frequency and Fermi velocity", "method": {"name": "r²SCAN", "program": "The DFT code and BoltzTraP2 26.3.1", "known_error": "In our tests on 28 metals, its plasma frequencies missed the measured ones by 13% in the median and were mostly too high, most of all in the magnets Fe and FeSn, at 1.7 and 2.6 times the measured."}, "notes": ["BoltzTraP2 interpolated the bands from 168 irreducible k-points. The sums over the Fermi surface are at 300 K, without spin–orbit coupling. The plasma frequency is Drude's, unscreened. All electrons are taken to have one mean free path λ, which isn't calculated. Correlations that make electrons heavier are left out."], "values": {"plasma_frequency_eV": 2.7, "rms_fermi_velocity_1e5_m_per_s": 3.3, "resistivity_times_mean_free_path_1e-16_ohm_m2": 23.9, "lowest_plasma_frequency_eV": 1.83, "highest_plasma_frequency_eV": 3.04, "resistivity_times_mean_free_path_along_best_axis_1e-16_ohm_m2": 19.9, "resistivity_times_mean_free_path_along_worst_axis_1e-16_ohm_m2": 40.0}, "structure": {"cell": {"a": 4.261, "c": 6.729}, "sites": [["Ca", "2g", 0, 0.5, 0.3189], ["Ru", "1a", 0, 0, 0], ["Rh", "1b", 0.5, 0.5, 0], ["Ge", "2g", 0, 0.5, 0.8077]], "relaxed_in": "r²SCAN", "starting_structure": "a calculated one from the Open Quantum Materials Database"}, "ground_state": {"method": "r²SCAN", "program": "dft", "energy_above_hull_meV_per_atom": 0, "magnetic_order": "none"}, "notes_on_the_results": {"notes": ["The plasma frequency is 3.04 eV in the ab plane and 1.83 along c, with a root mean square of 2.70. On their own k-mesh, these sums have 0.52 states per eV and atom at the Fermi level.", "The resistivity times λ is 19.9 × 10⁻¹⁶ Ω m² in the ab plane and 40.0 along c, with a harmonic mean of 23.9."]}, "run_times": {"this_property": ["r²SCAN single point with band energies, 2 runs (6 atoms, 384 k-points): 15 s (bands at 72 k-points) and 21 s (bands at 168 k-points) on 4 vCPUs (AMD EPYC).", "r²SCAN single point with band energies (6 atoms, 384 k-points, bands at 320 k-points): 12 s on 16 vCPUs (AMD EPYC).", "BoltzTraP2, band interpolation and Boltzmann transport, 2 runs (6 atoms, 6 bands): 3 s (72 irreducible k-points) and 3 s (168 irreducible k-points) on 4 vCPUs (Intel Xeon).", "Together these used 6.0 vCPU-minutes."]}}